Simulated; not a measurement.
{"formula": "Cu3Co3S8", "space_group": "R-3m", "property": "relaxed structure and formation energy", "method": {"name": "r²SCAN", "program": "dft", "known_error": "On compounds other than oxides and halides in our tests, it missed measured formation enthalpies by 0.06 eV per atom and volumes by 1.6% on average. Its competing phases and elements may have used any of our builds. Put on one zero, their energies agreed within 0.13 meV per atom in nine of ten, but about one magnetic run in fifty ended in another state."}, "notes": ["A learned potential took the relaxation's first steps, and DFT finished it. No distortion of lower symmetry was looked for, except any that an order of spins or orbitals brings, so the crystal may be unstable against one.", "The hull is built from a list of measured and predicted phases of these elements, in the same method. Most of those were relaxed by a learned potential and then loosely by DFT, which in a few left the potential's cell as it was.", "In our tests the cohesive energies of 22 transition metals missed by 0.4 eV per atom on average, and a compound carries its elements' errors in proportion.", "The states at the Fermi level are averaged over about 0.1 eV.", "A label such as Cu1 counts that element's sites, in the structure's order.", "Our list of phases has no other structure of this formula, so none was compared."], "structure": {"cell": {"a": 6.663, "c": 16.763}, "sites": [["Cu", "3a", 0, 0, 0], ["Cu", "6c", 0, 0, 0.3736], ["Co", "9d", 0.5, 0, 0.5], ["S", "6c", 0, 0, 0.2378], ["S", "18h", 0.1533, 0.8467, 0.0911]], "relaxed_in": "r²SCAN", "before_relaxation": {"source": "a calculated one from the Alexandria database", "space_group": "R-3m", "cell": {"a": 6.708, "c": 16.828}, "sites": [["Cu", "3a", 0, 0, 0], ["Cu", "6c", 0, 0, 0.3738], ["Co", "9d", 0.5, 0, 0.5], ["S", "6c", 0, 0, 0.2369], ["S", "18h", 0.1527, 0.8473, 0.0917]]}}, "values": {"formation_energy_eV_per_atom": -0.414, "energy_above_hull_meV_per_atom": 35, "cohesive_energy_eV_per_atom": 3.95, "band_gap_eV": 0.0, "states_at_fermi_level_per_eV_per_atom": 0.51, "unenhanced_sommerfeld_coefficient_mJ_per_K2_per_mol_of_atoms": 1.2, "density_g_per_cm3": 4.82, "volume_Å3_per_atom": 15.34, "magnetic_order": "none", "dimensions_of_bonding": 3, "is_polar": false, "nearest_neighbours_Å": {"Co–S": 2.24, "Cu–S": 2.24}, "neighbours": {"Cu1": "6 S at 2.34 Å [CuS₆ octahedron, angles 82 to 98°]", "Cu2": "4 S (3 at 2.24 and 1 at 2.28 Å) [CuS₄ tetrahedron]", "Co": "6 S (4 at 2.24 and 2 at 2.26 Å) [CoS₆ octahedron, angles 85 to 95°]", "S1": "3 Co at 2.26 Å and 1 Cu at 2.28 Å", "S2": "2 Co at 2.24 Å and 2 Cu at 2.24 and 2.34 Å"}, "shortest_distances_of_other_pairs_Å": {"Co–Co": 3.33, "Cu–Co": 3.39, "Cu–Cu": 3.91}, "lowest_mixture_of_other_formulas": [{"formula": "CuCo2S4", "space_group": "Fd-3m", "share_of_atoms": 0.75, "formation_energy_eV_per_atom": -0.516, "structure_is_from": "the Materials Project"}, {"formula": "CuS", "space_group": "R-3m", "share_of_atoms": 0.214, "formation_energy_eV_per_atom": -0.293, "structure_is_from": "our own calculations"}, {"formula": "S", "share_of_atoms": 0.036}], "energy_above_that_mixture_meV_per_atom": 35}, "notes_on_the_results": {"notes": ["Through its 6 S, Cu1 shares edges with 6 Co, and corners with 6 Cu (Cu–S–Cu 117°). Through its 4 S, Cu2 shares corners with 3 Cu (Cu–S–Cu 117°) and 9 Co. Through its 6 S, Co shares edges with 2 Cu and 4 Co, and corners with 6 Cu.", "The formation energy is relative to fcc Cu, ferromagnetic fcc Co (lower in r²SCAN than its usual form) and orthorhombic S₈.", "The CuS in the mixture lies 8 meV per atom below a measured form, which is in space group P6_3/mmc (COD 9009723).", "The relaxed crystal is itself among the listed phases, one from Alexandria.", "No lower state came from starting with parallel or opposed spins."]}, "run_times": {"relaxation_and_ground_state": ["The learned potential PET-OMat, first guess at the structure, which DFT may not use (14 atoms): 9 s on 4 vCPUs (AMD EPYC).", "r²SCAN single point, 5 runs (14 atoms): from 14 s (6×6×6 k-mesh, light settings) to 26 s (6×6×6 k-mesh, spin-polarised, light settings) on 4 vCPUs (AMD EPYC), summing to 1.8 min.", "r²SCAN single point, 10 runs (spin-polarised, light settings): from 9 s (14 atoms, 6×6×6 k-mesh) to 57 s (28 atoms, 108 k-points) on 16 vCPUs (AMD EPYC), summing to 5.1 min.", "r²SCAN relaxation (14 atoms, 6×6×6 k-mesh, 5 steps): 10 s on 16 vCPUs (AMD EPYC).", "r²SCAN single point with band energies (14 atoms, 6×6×6 k-mesh, bands at 111 k-points): 11 s on 16 vCPUs (AMD EPYC).", "Together these used 95 vCPU-minutes."]}}